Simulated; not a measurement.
{"step": "Ru(cod)(CO)3* → Ru(CO)3* + cod*", "covered_by": "cod*, 2 in the cell, or 1.3 a nm²", "abbreviations": {"cod": "1,5-cyclooctadiene, C8H12"}, "face": "Ru(0001)", "about": "Part of a network of reactions for the thermal atomic layer deposition of Ru on itself. The slab was cut from the crystal at rev-vdW-DF2's lattice (a = 2.711, c = 4.276 Å), and is 6.4 Å thick, with its lowest 50% of atoms held. In rev-vdW-DF2's tests of this slab with Cl, CO and an adatom, a finer k-mesh than the energies' moved an energy of adsorption by up to 0.01 eV (0.5%), a wider cell (where the site was the same) by 0.01 eV (0.6%), and more held layers by 0.07 eV (3.3%), where the percentages are of those energies' mean size.", "method": "Plane-wave PAW DFT in our DFT code. rev-vdW-DF2 made the structures and vibrations, from starts that learned potentials proposed, and r²SCAN+rVV10, optB88-vdW and RPBE are single points on those structures. optB88-vdW is close kin to rev-vdW-DF2, so their agreement shows little. RPBE has no dispersion, so it binds large fragments too weakly, to the slab and to each other. A star marks what is adsorbed. Energies are electronic, with no zero-point energy unless they say so. PET-MAD ran with D3 dispersion. The slab is Ru100, with its lowest 50 atoms held, in a cell of 1.59 nm² by 25 Å, with a dipole correction. Its k-mesh is 2×2 shifted for structures and 3×3 shifted for energies, which are extrapolated from a Gaussian smearing of 0.2 eV. Each energy had a search for lower electronic states. rev-vdW-DF2's also tested for a magnet, and the other methods have spin only where it found one. In a bond or a structure the slab's atoms are marked (s) and the layer's (l), and z is from the slab's highest atom under the layer alone. Atoms count as bonded within 1.22 times the sum of their covalent radii plus 0.1 Å, and hollows of different stacking aren't told apart. Wavenumbers are with the slab held still, so by the reduced mass the stretch of a bond to one of its atoms is too low, by up to about half where that atom is much the lighter. The layer is held still too, so the stretch of a heavy atom's bond to one of its light atoms can be several times too low. The layer's copies are spectators, and whatever the equation names is added to them. Every structure has that same count, which stay whole on the slab but are arranged anew, and its energy is taken against the layer alone, as its own search arranged it, which needn't be the lowest way. What is added can squeeze the spectators into the rest of a small cell, which can cost more than on a wide face at this coverage. Only a metal atom that is added, bare or in a complex, may bond to spectators, and not if one of its ligands is their like. Any other bond to one counts as another species, and so as another step. Whether such a layer would form, or last at a process's temperature, isn't tested here. Each reactant and product is at its lowest found, in a cell of its own with the whole layer. But Ru(cod)(CO)3* was sought by landing the free molecule, so a lower form may lie behind a barrier. A path may pass through such a form, and the values still count from the given one.", "the_layer_alone_in_rev-vdW-DF2": {"copies_by_their_bonds": {"C to 2 Ru (×4); H to 1 Ru (×4)": 1, "C to 1 Ru (×4); H to 1 Ru (×2)": 1}}, "search": "The learned potential PET-MAD began 64 scans, tried tops in 64 further arrangements of the spectators, and refined the lowest. DFT tried 2 of its lowest paths, and a lower one may exist. Moves between sites, of the spectators too, are taken to be faster than the step.", "known_errors": ["Against 15 barriers of small molecules on Ru, Rh, Ir and NiAl, derived from measurements (three are those of functionals that match molecular beams, one of them RPBE), the mean absolute error was 0.41 eV (46% of the mean size) in rev-vdW-DF2, 0.50 (55%) in r²SCAN+rVV10, 0.35 (39%) in optB88-vdW and 0.16 (18%) in RPBE. On average rev-vdW-DF2 put the 7 from the gas 0.56 eV (77%) too low, the 5 splittings on the surface 0.29 eV (31%) too low and the 3 recombinations 0.28 eV (22%) too high. In rev-vdW-DF2, 29 differences between them of over 0.2 eV (0.87 on average) were 58% off, and 86% had the right sign. So rev-vdW-DF2 missed our pass mark (0.2 eV and 25%, with differences under 50% off and 85% right in sign). RPBE met it. Trends between faces are barely tested. No measured case had a halogen, a precursor or a large ligand, or was on Mo or a silicide.", "In all 26 whole reactions that were checked against tabulated enthalpies (of metal halides, carbonyls and RuO₄), all four methods put the way from the gaseous precursor to the film too far uphill, by a mean 1.6 to 1.9 eV a molecule (47% to 57% of the mean size). Their spread doesn't show this error, and how it's shared among the steps is unknown.", "That check is of clean faces. Among spectators only two values were checked, water's binding among O on Ru and CO's barrier to burning among O on Rh (with 0.44 of a layer, against the measured 0.5), and the mean absolute error was 0.18 eV (20% of the mean size) in rev-vdW-DF2, 0.33 (37%) in r²SCAN+rVV10, 0.18 (21%) in optB88-vdW and 0.27 (30%) in RPBE. These are too few for a pass.", "A lower arrangement may exist. A fragment that is no step's reactant has seldom had such a start.", "Of 161 random states and tops on covered faces, a search twice as long from another seed found one lower by over 0.1 eV for 29 (18%), by 1.12 eV at most, and only a higher one for 25. It found one for 1 of the 2 that had none.", "In 14 random cases with no spin in the narrower cells, VASP's r²SCAN+rVV10 gave the saddles' heights over their two ends within 0.008 eV of this program's on average (1.0% of their mean size), and 0.04 eV at worst."], "outcome": "On the lowest proposed path DFT couldn't converge this step's saddle, so the barrier is only an estimate, which may be too high or too low. The top is no stationary point: DFT relaxed it with its reacting coordinates held where PET-MAD's path was highest, and with springs on any other bond within the adsorbate that was about to part. Its distances from the slab were held too, as a first relaxation slid away from that point or was otherwise unsound. ", "entrance": "PET-MAD pressed the molecule through the layer onto the slab and lifted it off in several ways, and DFT relaxed only the highest point of the lowest one or two, with the height of its centre held and springs that keep its bonds from stretching far, which can raise it. A point whose layer then moved by over 0.8 Å is passed over, so the easiest way in may be lower. It lay 4.8 Å from the slab, and at -0.32 eV against the free molecule in rev-vdW-DF2. So no clear barrier over the gas was seen, but the potential may hide one further in.", "in_rev-vdW-DF2": {"apart": {"Ru(cod)(CO)3*": "Ru to 3 Ru; C to 3 Ru (×3); O to 1 Ru (×3)"}, "at_the_top": {"bonds_to_the_slab_Å": {"Ru1–Ru(s)": [2.57, 2.67, 2.74], "C22–Ru(s)": [2.04, 2.05, 2.23], "O23–Ru(s)": [2.39], "C24–Ru(s)": [2.12, 2.22, 2.36], "O25–Ru(s)": [2.26], "C26–Ru(s)": [2.04, 2.34], "O27–Ru(s)": [2.26]}, "own_bonds_Å": {"C2–C4": 1.35, "C4–C6": 1.49, "C6–C9": 1.56, "C9–C12": 1.51, "C12–C14": 1.34, "C14–C16": 1.5, "C2–C19": 1.5, "C16–C19": 1.54, "Ru1–C22": 2.4, "C22–O23": 1.25, "Ru1–C24": 1.91, "C24–O25": 1.25, "Ru1–C26": 1.98, "C26–O27": 1.25}, "bader_charge_e": -1.66, "bader_charges_e": {"Ru1": 0.43, "C2": -0.09, "C4": -0.11, "C6": 0.05, "C9": 0.03, "C12": -0.05, "C14": -0.04, "C16": 0.06, "C19": 0.04, "C22": 0.35, "O23": -1.09, "C24": 0.43, "O25": -1.09, "C26": 0.44, "O27": -1.11}, "work_function_eV": {"the_layer_alone": 3.68, "with_it": 3.52}, "wavenumbers_cm-1": "111i 44i 28i 12i 52 58 82 93 96 115 146 162 173 188 198 206 215 231 240 269 285 291 313 337 351 371 404 439 463 471 476 590 594 645 677 725 792 814 851 864 871 905 955 969 986 994 1069 1078 1132 1164 1172 1205 1226 1249 1287 1305 1322 1334 1346 1381 1391 1411 1416 1434 1438 1457 1468 1595 1644 2690 2881 2893 2911 2921 2946 2956 2986 2996 3016 3021 3048", "to_the_nearest_spectators_Å": ["O25–H(l) 2.18", "C6–H(l) 2.48"]}}, "doubts": ["Some of these results are doubtful; see the notes after them."], "notes_on_the_results": {"doubts": ["In rev-vdW-DF2 2 of 4 starts of Ru(cod)(CO)3* didn't stay as they were. The lowest of those became Ru(cod)(CO)2* + CO*, 0.41 eV below the given state, which may be short-lived.", "Ru(cod)(CO)3* on the clean face has a ligand that touches its Ru only by another atom than the usual C, which is 2.65 Å away.", "Ru(cod)(CO)3* on the clean face has a ligand that touches its Ru only by another atom than the usual C, which is 2.76 Å away."]}, "run_times": ["a search for a fragment's layers with the learned potential PET-MAD (260 atoms): 7,534 s on 16 vCPUs (AMD EPYC).", "anneals by molecular dynamics, and relaxations with a learned potential, and not DFT (140 atoms): 61 s on one shared H100.", "relaxations with a learned potential, and not DFT (140 atoms): 1 s on one shared H100.", "rev-vdW-DF2 relaxation of a slab in our DFT code, 5 runs (140 atoms): 224 to 499 s each on 16 vCPUs (AMD EPYC).", "rev-vdW-DF2 single point on a slab in our DFT code, with a search for lower electronic states, 3 runs (140 to 167 atoms): 154 to 1,228 s each on 16 vCPUs (AMD EPYC, Intel Xeon).", "a search for a fragment's poses with the learned potential PET-MAD (127 atoms): 1,693 s on 16 vCPUs (Intel Xeon).", "a search for a step's saddles with the learned potential PET-MAD, 2 runs (127 to 167 atoms): 4,880 to 8,736 s each on 16 vCPUs (AMD EPYC).", "a search for a fragment's poses among spectators with the learned potential PET-MAD (167 atoms): 2,748 s on 16 vCPUs (Intel Xeon).", "rev-vdW-DF2 search for a saddle and its ends in our DFT code, with the learned potential PET-MAD choosing the steps (167 atoms): 4,289 s on 16 vCPUs (AMD EPYC).", "r²SCAN+rVV10 single point on a slab in our DFT code, with a search for lower electronic states, 2 runs (140 to 167 atoms): 619 to 975 s each on 16 vCPUs (AMD EPYC, Intel Xeon).", "optB88-vdW single point on a slab in our DFT code, with a search for lower electronic states, 2 runs (140 to 167 atoms): 129 to 165 s each on 16 vCPUs (AMD EPYC).", "RPBE single point on a slab in our DFT code, with a search for lower electronic states, 2 runs (140 to 167 atoms): 106 to 324 s each on 16 vCPUs (AMD EPYC, Intel Xeon).", "rev-vdW-DF2 relaxation of a held top in our DFT code, with the learned potential PET-MAD choosing the steps (167 atoms): 261 s on 16 vCPUs (AMD EPYC).", "rev-vdW-DF2 force constants of an adsorbate by finite differences in our DFT code, 5 runs (167 atoms): 1,112 to 1,384 s each on 16 vCPUs (AMD EPYC)."]}